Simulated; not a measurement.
{"formula": "CaTaNb2O8", "space_group": "Cmmm", "property": "magnetic ground state among collinear orders", "method": {"name": "r²SCAN", "program": "dft", "known_error": "On oxides and halides that come out as metals without a U in our tests, it told rightly whether a magnet has a net moment or is an antiferromagnet in 25 of 44, and gave moments to 32 of 38 that have no magnetic order. Its competing phases and elements may have used any of our builds. Put on one zero, their energies agreed within 0.13 meV per atom in nine of ten, but about one magnetic run in fifty ended in another state."}, "notes": ["The moments are spins alone, and a site's is that within a sphere whose radius is about 0.4 of its atom's shortest bond.", "The values with spin–orbit coupling rest on a further run, with no atom moved and the spins started along c. All the others leave it out.", "The polarisation is averaged over about 0.1 eV.", "Without a U, r²SCAN can turn an insulating oxide or halide with moments into a metal.", "r²SCAN can give a metal moments that are too large, or that the real one lacks, and can choose the wrong order."], "caution": "Some of these results are doubtful; see the notes after them.", "structure": {"cell": {"a": 6.715, "b": 6.934, "c": 6.393}, "sites": [["Ca", "2a", 0, 0, 0], ["Ta", "2d", 0, 0, 0.5], ["Nb", "4l", 0, 0.5, 0.2523], ["O", "4i", 0, 0.3267, 0], ["O", "4j", 0, 0.2904, 0.5], ["O", "8o", 0.2082, 0, 0.2829]], "relaxed_in": "r²SCAN", "starting_structure": "a calculated one from the Alexandria database"}, "values": {"magnetic_order": "ferromagnetic", "kind_of_order_is_decided_in_this_method": false, "net_moment_μB_per_formula_unit": 1.0, "magnetisation_T": 0.078, "site_moments_μB": {"Nb": 0.23}, "spin_polarisation_at_fermi_level_percent": 100, "whole_band_gap_of_the_insulating_spin_eV": 3.05, "with_spin_orbit": {"sizes_of_spin_moments_μB": {"Nb": 0.23}, "net_spin_moment_μB_per_formula_unit": 1.0}, "without_it_on_the_same_k_points": {"sizes_of_spin_moments_μB": {"Nb": 0.23}, "net_spin_moment_μB_per_formula_unit": 1.0}, "list_of_orders": [{"order": "parallel spins", "energy_meV_per_magnetic_atom": 0}, {"order": "spins opposed in none of the Nb–Nb pairs at 3.23 Å and all at 4.83 Å", "energy_meV_per_magnetic_atom": 0.2}, {"order": "spins opposed in all of the Nb–Nb pairs at 3.23 Å and all at 4.83 Å", "energy_meV_per_magnetic_atom": 7.4}, {"order": "spins opposed in all of the Nb–Nb pairs at 3.23 Å and none at 4.83 Å", "energy_meV_per_magnetic_atom": 7.5}]}, "ground_state": {"method": "r²SCAN", "program": "dft", "energy_above_hull_meV_per_atom": 83}, "notes_on_the_results": {"notes": ["By their coarse meshes of k-points, the list's energies can be several meV off.", "The magnetic order is undecided, since the lowest states are too close to rank with confidence. One of them has opposed spins and no net moment, and the values are for another.", "This is the lowest state found from nine collinear starts. The list's distances and energies, per Nb, are from rougher runs with fewer k-points, on the structure relaxed from parallel spins. With the full k-points, and relaxed only where that promised a gain, the best other state lies 0.2 meV per Nb higher. The list leaves out the state without moments, which lies at +82.", "It is a half-metal, with its gap in the minority spin."]}}